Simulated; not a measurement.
{"formula": "Sc8RhPd2", "space_group": "C2/m", "property": "surface energy and work function", "of": {"face": "(1 0 0)", "termination": "Sc, with Pd at 0.21 Å, Sc at 0.45 Å and Sc at 1.49 Å beneath it as cut"}, "method": {"name": "r²SCAN on a slab", "program": "dft", "known_error": "In our r²SCAN tests, work functions were 0.2 eV too low on average and up to 0.7 (37 faces of 16 crystals), and five elements' mean surface energies within 21% of measurement; compounds' are untested."}, "notes": ["The surface stress is rough: in our test on one face of a metal, it went from 0.8 to 1.9 N/m with the mesh and the thickness.", "The cut breaks 26.3 Sc–Sc (3.17 to 3.53 Å) and 19.7 Sc–Pd (2.67 to 3.07 Å) bonds per nm², for the two new faces together.", "The slab is bare and stoichiometric. A learned potential (PET-OMat) chose its cut and starting positions, from which r²SCAN relaxed it. A reconstruction may have been missed, and no other thickness was tried."], "structure": {"cell": {"a": 15.891, "b": 4.777, "c": 6.373, "beta": 109.33}, "sites": [["Sc", "4i", 0.0964, 0, 0.4419], ["Sc", "4i", 0.1657, 0, 0.9642], ["Sc", "4i", 0.3042, 0, 0.7035], ["Sc", "4i", 0.4707, 0, 0.2096], ["Rh", "2a", 0, 0, 0], ["Pd", "4i", 0.3182, 0, 0.3049]], "relaxed_in": "r²SCAN", "starting_structure": "a calculated one from the Alexandria database", "slab": {"atoms": 22, "thickness_A": 15.0, "surface_cell": {"a": 4.78, "b": 6.37, "gamma": 90.0}}}, "values": {"surface_energy_J_per_m2": 1.44, "work_function_eV": 3.5, "tensile_surface_stress_averaged_over_directions_N_per_m": -0.2, "outer_atoms_move_out_from_slab_middle_A": {"Sc": 0.02}}, "ground_state": {"method": "r²SCAN", "program": "dft", "energy_above_hull_meV_per_atom": 19, "magnetic_order": "none"}, "run_times": {"this_property": ["The learned potential PET-OMat, first guess at the structure, which DFT may not use (11 atoms): 14 s on 4 vCPUs (AMD EPYC).", "The learned potential PET-OMat, screening and relaxations of candidate slabs, 4 runs (at most 112 atoms): from 35 s (1 face) to 5.2 min (15 faces) on 16 vCPUs, summing to 7.8 min.", "r²SCAN relaxation in a fixed cell, 5 runs (cell with vacuum): from 44 s (22 atoms, 48 k-points, 5 steps) to 4.3 min (44 atoms, 24 k-points, 9 steps) on 16 vCPUs (Intel Xeon), summing to 10 min.", "r²SCAN single point, 9 runs: from 44 s (11 atoms, 924 k-points) to 2.1 min (44 atoms, 48 k-points, cell with vacuum) on 16 vCPUs (Intel Xeon), summing to 12 min.", "Together these used 8.0 vCPU-hours.", "These runs were for 5 cuts of its faces together."]}}